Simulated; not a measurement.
{"material": "P-6m2 WC(10-11) on Pnma Ir₂Si(001)", "family": "joints between two conductors", "design": {"substrate": "Ir2Si", "film": "WC", "fit": 1}, "method": "One abrupt interface between two stoichiometric slabs in vacuum, at 0 K, with the film strained to the substrate. Indices are on the axes of each space group's standard setting. Each crystal was relaxed beforehand in r²SCAN+rVV10 in VASP. The learned potential PET-MAD ranked its faces and endings, and with D3 chose the arrangement, and but for magnetic metals and some other magnets set the film's thinning and inner displacements and each slab's far face, which DFT holds as they are. r²SCAN+rVV10 in our DFT code (PAW, 480 eV, dipole correction) relaxed up to 6 Å on each side of the interface, and the same atoms of each slab alone, for up to three pairs of endings. The values are those of the pair with the highest work of separation less the cost of its two cuts, which is the potential's less what the bare slabs gain in DFT.", "check_against_measurements": {"summary": "The works were compared with published values for 30 pairs. The 6 pairs of solid elements, whose values rest on estimated surface energies, were 0.27 J/m² off (root mean square), but the 24 of a metal on a carbide, nitride or boride, mostly measured as liquid drops and then raised by 28% (the median by which the solid metals' calculated surface energies exceed their liquids' measured surface tensions), were 1.3 J/m² too high on average, and their differences hardly beat predicting none (1.15 against 1.26 J/m²). The work functions of 41 faces, nearly all of elements, were 0.31 eV off, and 0.11 eV too low on average. Works between other compounds, and the distance, are unchecked. About a fifth of the library was added after this comparison: most of its magnets, ordered alloys and semimetals, every crystal of over 24 atoms, and those with Pr, Nd or a noble gas.", "properties": {"work of separation": {"bar": "missed, with an error in a change of 1.18 J/m², against a bar of 0.45 and 1.44 for predicting no change", "least_change_taken_as_resolved": "1.45 J/m²"}, "contact potential": {"bar": "missed, with an error in a change of 0.41 eV, against a bar of 0.30 and 0.82 for predicting no change", "least_change_taken_as_resolved": "0.45 eV"}}}, "warnings": ["Nothing tests how far the two crystals would react in time, or whether this interface could be grown. Other faces, endings or oxygen contents can give very different values."], "substrate": {"formula": "Ir2Si", "space_group": "Pnma", "lattice_lengths_A": [5.265, 3.976, 7.646], "face": "(001)", "cells_in_the_ending": 1, "outer_planes_before_relaxing": "IrSi, Ir at 1.0 Å, Ir at 1.7 Å, IrSi at 2.6 Å", "on_the_relaxed_bare_face": "each element's outermost atom lies at a depth of 0.0 Å for Ir and 0.1 Å for Si", "bare_work_function_eV": 5.11}, "film": {"formula": "WC", "space_group": "P-6m2", "lattice_lengths_A": [2.905, 2.905, 2.833], "face": "(10-11)", "cells_in_the_ending": 1, "outer_planes_before_relaxing": "W, C at 0.3 Å, W at 1.9 Å, C at 2.2 Å", "on_the_relaxed_bare_face": "each element's outermost atom lies at a depth of 0.0 Å for W and 0.2 Å for C", "note": "The lattice lengths are the unstrained crystal's, and the bare levels the strained film's.", "bare_work_function_eV": 4.19}, "fit": "4 cells of WC(10-11) on 2 of Ir₂Si(001), with [11-2-3] along [010], in 41.9 Å² and 104 atoms; the film is strained by −1.8% and −3.1% in the plane and +1.4% along its normal", "values": {"work_of_separation_J_per_m2": 4.72, "shortest_distance_across_A": 2.14, "contact_potential_eV": -0.92}, "standard_errors": {}, "definitions": {"work_of_separation_J_per_m2": "The energy to part the interface into two relaxed slabs, with the film still strained.", "shortest_distance_across_A": "The shortest distance between an atom of the substrate and one of the film.", "contact_potential_eV": "The film's work function less the substrate's, on the bare faces that join."}, "search": ["the learned potential PET-MAD, with D3's dispersion, relaxed 32 placings, and has a work of separation of 4.85 J/m² for this one", "Ir₂Si ends, before relaxing and in one cell of its face, in IrSi, Ir at 1.0 Å, Ir at 1.7 Å, IrSi at 2.6 Å", "WC ends, before relaxing and in one cell of its face, in W, C at 0.3 Å, W at 1.9 Å, C at 2.2 Å"], "other_endings": [], "bonding": "shortest distance across 2.14 Å (C–Si, the film's atom first); contacts within 1.17 times their covalent radii and 0.7 Å of both atoms' shortest: C–Si 2.4 per nm² at 2.14 Å, C–Ir 4.8 per nm² at 2.24–2.41 Å, W–Si 7.2 per nm² at 2.51–2.85 Å, W–Ir 19.1 per nm² at 2.51–3.37 Å", "structure": {"cell_A": [[3.976, 0.0, 0.0], [0.0, 10.529, 0.0], [0.0, 0.0, 40.96]], "symbols": "Ir Si Ir Ir Si Ir Ir Si Ir Ir Si Ir Ir Si Ir Ir Si Ir Ir Si Ir Ir Si Ir Ir Si Ir Ir Si Ir Ir Si Ir Ir Si Ir Ir Si Ir Ir Si Ir Ir Si Ir Ir Si Ir C W C W C W C W C W C W C W C W C W C W C W C W C W C W C W C W C W C W C W C W C W C W C W C W C W C W C W C W", "substrate_atoms": 48, "positions_from_the_learned_potential_A": [[1.0, 1.65, 6.74], [1.0, 4.06, 6.89], [2.99, 0.07, 7.5], [2.98, 2.78, 8.23], [0.99, 1.56, 9.08], [1.0, 4.4, 9.31], [2.98, 0.85, 10.35], [2.98, 3.7, 10.58], [1.0, 2.5, 11.37], [0.99, 5.14, 12.09], [2.98, 1.08, 12.85], [2.98, 3.48, 13.06], [0.99, 1.79, 14.19], [0.99, 4.18, 14.4], [2.98, 0.12, 15.16], [2.98, 2.78, 15.87], [1.01, 1.57, 16.67], [0.99, 4.45, 16.88], [3.02, 0.86, 17.91], [3.01, 3.7, 18.13], [1.07, 2.51, 18.99], [1.07, 5.31, 19.96], [2.94, 1.06, 20.31], [3.09, 3.55, 20.56], [1.0, 6.91, 6.74], [1.0, 9.32, 6.89], [2.99, 5.34, 7.5], [2.98, 8.05, 8.23], [0.99, 6.83, 9.08], [1.0, 9.66, 9.31], [2.98, 6.11, 10.35], [2.98, 8.96, 10.58], [1.0, 7.76, 11.37], [0.99, 10.4, 12.09], [2.98, 6.35, 12.85], [2.98, 8.74, 13.06], [0.99, 7.05, 14.19], [0.99, 9.45, 14.4], [2.98, 5.39, 15.16], [2.98, 8.0, 15.91], [0.98, 6.83, 16.72], [0.99, 9.67, 16.86], [2.94, 6.1, 18.04], [2.94, 8.97, 18.18], [0.91, 7.8, 19.01], [0.95, 10.43, 19.67], [3.06, 6.43, 20.58], [2.88, 8.77, 20.63], [1.76, 3.14, 34.22], [0.8, 1.27, 33.92], [3.81, 2.4, 32.35], [1.82, 3.16, 32.05], [1.85, 1.66, 30.43], [3.84, 2.42, 30.12], [3.88, 0.92, 28.52], [1.89, 1.68, 28.2], [0.92, 2.82, 26.62], [3.92, 0.92, 26.31], [2.95, 2.07, 24.77], [0.95, 2.84, 24.41], [1.03, 1.37, 22.9], [0.06, 10.1, 22.44], [0.77, 5.77, 34.22], [3.78, 3.9, 33.92], [2.82, 5.04, 32.35], [0.82, 5.79, 32.05], [0.86, 4.3, 30.43], [2.85, 5.05, 30.12], [2.88, 3.56, 28.52], [0.9, 4.31, 28.2], [3.9, 5.47, 26.6], [2.91, 3.58, 26.31], [1.93, 4.73, 24.71], [3.91, 5.47, 24.35], [3.93, 3.97, 22.83], [2.98, 2.08, 22.61], [3.75, 8.41, 34.22], [2.79, 6.54, 33.92], [1.82, 7.67, 32.35], [3.81, 8.42, 32.05], [3.84, 6.93, 30.43], [1.86, 7.68, 30.12], [1.89, 6.19, 28.52], [3.88, 6.94, 28.2], [2.92, 8.08, 26.57], [1.91, 6.21, 26.27], [0.96, 7.35, 24.6], [2.95, 8.09, 24.29], [2.96, 6.56, 22.73], [1.91, 4.72, 22.5], [2.76, 0.51, 34.22], [1.8, 9.17, 33.92], [0.83, 10.3, 32.35], [2.81, 0.52, 32.05], [2.85, 9.56, 30.43], [0.86, 10.31, 30.12], [0.89, 8.82, 28.52], [2.88, 9.57, 28.2], [1.93, 0.17, 26.6], [0.93, 8.82, 26.27], [3.97, 9.95, 24.67], [1.98, 0.17, 24.37], [2.02, 9.22, 22.68], [0.95, 7.36, 22.3]], "relaxed_positions_A": [[1.0, 1.65, 6.74], [1.0, 4.06, 6.89], [2.99, 0.07, 7.5], [2.98, 2.78, 8.23], [0.99, 1.56, 9.08], [1.0, 4.4, 9.31], [2.98, 0.85, 10.35], [2.98, 3.7, 10.58], [1.0, 2.5, 11.37], [0.99, 5.14, 12.09], [2.98, 1.08, 12.85], [2.98, 3.48, 13.06], [0.99, 1.79, 14.19], [0.99, 4.18, 14.4], [2.98, 0.12, 15.16], [2.99, 2.78, 15.87], [1.02, 1.57, 16.67], [1.0, 4.44, 16.88], [3.02, 0.87, 17.91], [3.01, 3.7, 18.15], [1.07, 2.54, 19.0], [1.12, 5.34, 19.99], [2.93, 1.07, 20.33], [3.13, 3.58, 20.59], [1.0, 6.91, 6.74], [1.0, 9.32, 6.89], [2.99, 5.34, 7.5], [2.98, 8.05, 8.23], [0.99, 6.83, 9.08], [1.0, 9.66, 9.31], [2.98, 6.11, 10.35], [2.98, 8.96, 10.58], [1.0, 7.76, 11.37], [0.99, 10.4, 12.09], [2.98, 6.35, 12.85], [2.98, 8.74, 13.06], [0.99, 7.05, 14.19], [0.99, 9.45, 14.4], [2.98, 5.39, 15.16], [2.98, 8.0, 15.91], [0.98, 6.83, 16.73], [0.99, 9.66, 16.86], [2.94, 6.11, 18.05], [2.94, 8.98, 18.2], [0.91, 7.81, 19.02], [0.94, 10.44, 19.69], [3.09, 6.47, 20.61], [2.87, 8.8, 20.66], [1.74, 3.12, 34.21], [0.78, 1.25, 33.92], [3.79, 2.39, 32.34], [1.79, 3.14, 32.04], [1.83, 1.65, 30.42], [3.82, 2.4, 30.11], [3.85, 0.91, 28.51], [1.86, 1.66, 28.2], [0.91, 2.8, 26.62], [3.91, 0.91, 26.31], [2.94, 2.07, 24.77], [0.95, 2.83, 24.43], [1.04, 1.37, 22.92], [0.09, 10.09, 22.46], [0.75, 5.76, 34.21], [3.76, 3.89, 33.92], [2.79, 5.02, 32.34], [0.8, 5.77, 32.04], [0.83, 4.28, 30.42], [2.82, 5.03, 30.11], [2.86, 3.54, 28.51], [0.87, 4.29, 28.2], [3.89, 5.45, 26.6], [2.9, 3.56, 26.32], [1.93, 4.71, 24.71], [3.9, 5.46, 24.37], [3.92, 3.96, 22.84], [3.0, 2.08, 22.63], [3.73, 8.39, 34.21], [2.76, 6.52, 33.92], [1.8, 7.65, 32.34], [3.78, 8.4, 32.04], [3.82, 6.91, 30.42], [1.83, 7.66, 30.11], [1.86, 6.17, 28.51], [3.85, 6.92, 28.2], [2.9, 8.07, 26.58], [1.9, 6.2, 26.28], [0.96, 7.34, 24.62], [2.96, 8.08, 24.32], [2.97, 6.56, 22.75], [1.92, 4.71, 22.52], [2.73, 0.49, 34.21], [1.77, 9.15, 33.92], [0.8, 10.28, 32.34], [2.79, 0.51, 32.04], [2.82, 9.54, 30.42], [0.84, 10.3, 30.11], [0.87, 8.8, 28.51], [2.86, 9.56, 28.2], [1.91, 0.16, 26.6], [0.92, 8.81, 26.27], [3.97, 9.95, 24.67], [1.98, 0.17, 24.39], [2.04, 9.22, 22.7], [0.98, 7.37, 22.36]], "largest_force_eV_per_A": 0.038}, "run_times": ["structure search with the learned potential PET-MAD and D3 (104 atoms): 118 s on 16 vCPUs (AMD EPYC).", "r²SCAN+rVV10 relaxation of a slab in our DFT code, 3 runs (48 to 104 atoms): 54 to 170 s each on 16 vCPUs (AMD EPYC, Intel Xeon).", "r²SCAN+rVV10 single point of a slab in our DFT code, 3 runs (48 to 104 atoms): 41 to 317 s each on 16 vCPUs (AMD EPYC)."]}